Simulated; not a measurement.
{"material": "bilayer Ta₂MoS₆", "family": "van der Waals bilayers", "design": {"layer": "Ta2MoS6"}, "joint": "bilayer Ta₂MoS₆", "method": "Two layers in vacuum, at 0 K, with their atoms and lattice relaxed in r²SCAN+rVV10 (PAW, 500 eV, and 700 eV for the lattice). They are also pressed up to 1.2 Å closer and relaxed again, and the lower minimum is kept. Stiffnesses are those between the layers' centres of mass, with each plane of atoms free to move as a whole, and that for shear is the mean of two directions. The parted layers keep the joint's lattice. Where a crystal has two unlike gaps that alternate, only one is calculated. Band gaps are found on a k-mesh, where any spin–orbit shift is r²SCAN's, and any shift to HSE06 is interpolated from a mesh that may be coarser. Energies and forces have no spin–orbit coupling or dipole correction. No other stacking, magnetic order or charge-density wave is sought.", "check_against_measurements": {"summary": "Against the shear modes of few-layer graphene, hBN and 18 stacks of chalcogenides, measured by Raman scattering or pump and probe, the mean shear stiffness was 38% off in a change between two of them, and it met the check's bar only without Bi₂Te₃ (Zhao et al., 2014), which had been set aside beforehand. It was too low in every case, and by 26 to 62% in the tellurides, among them MnBi₂Te₄ (Bartram et al., 2022), the only magnet or ternary, and one crystal's softer direction was threefold off (Froehlicher et al., 2017). Against breathing modes the normal stiffness was too low in 17 of 20 crystals, and most of its error is from Bi₂Te₃ and MnBi₂Te₄, whose measurements others contradict. The gap was 0.15 Å wider on average than 26 bulk crystals' (Crystallography Open Database), or 0.08 Å without the four whose outermost atoms are pnictogens. The work of separation missed its bar, and at 0.19 J/m² off in a change did no better than predicting none.", "properties": {"shear stiffness": {"bar": "met", "least_change_taken_as_resolved": "40%"}, "normal stiffness": {"bar": "missed, with an error in a change of 76% on all 20 crystals, against a bar of 28%, and 104% for predicting no change", "least_change_taken_as_resolved": "80%"}, "gap between the layers": {"bar": "missed, with an error in a change of 0.33 Å, against a bar of 0.15, and 0.64 for predicting no change", "least_change_taken_as_resolved": "0.35 Å"}}, "failed": {"work of separation": "an error in a change of 0.19 J/m², against a bar of 0.10 and 0.19 for predicting no change"}}, "start": "The layers began as they lie in a library's structure of the crystal, which a learned potential had relaxed. The library doesn't list that structure as measured. Their gap began at 3.35 Å. Once relaxed, they were pressed 1.2 Å closer and relaxed again, which led to the same energy, within 0.002 J/m².", "spins": "The calculation has no spin polarisation.", "k_mesh": [11, 11], "values": {"normal_stiffness_GPa_per_nm": 79.5, "breathing_mode_per_cm": 34.1, "breathing_mode_share_of_rigid_motion": 1.0, "shear_stiffness_GPa_per_nm": 20.6, "shear_modes_per_cm": [17.3, 17.4], "gap_between_outermost_nuclei_angstrom": 3.014, "nearest_atoms": "S–S", "nearest_distance_angstrom": 3.54, "work_of_separation_J_per_m2": 0.363, "rigid_pull_angstrom_and_J_per_m2": [[-0.3585, 0.0791], [-0.1785, 0.0161], [0.0015, 0.0], [0.1815, 0.0112], [0.3615, 0.0367], [0.5415, 0.0684], [0.7215, 0.1013], [0.9015, 0.1329], [1.0815, 0.1616]], "one_layer_as_it_lies_in_the_joint": {"method": "r²SCAN+rVV10 without spin–orbit coupling", "band_gap_eV": 0}, "bilayer": {"method": "r²SCAN+rVV10 without spin–orbit coupling", "band_gap_eV": 0}}, "structure_before_relaxing": {"lattice_angstrom": [[5.7441, 0.0, 0.0], [-2.8721, 4.9762, 0.0], [0.0, 0.0, 25.92]], "symbols": ["Ta", "S", "Ta", "Mo", "S", "S", "S", "S", "S", "Ta", "S", "Ta", "Mo", "S", "S", "S", "S", "S"], "positions_angstrom": [[0.0, 3.317, 9.742], [-0.945, 1.638, 8.203], [2.873, 1.659, 9.742], [0.001, 0.0, 9.743], [-0.945, 1.638, 11.282], [1.927, 3.338, 11.282], [1.892, 0.0, 11.283], [1.892, 0.0, 8.202], [1.928, 3.338, 8.203], [1.917, 3.317, 16.176], [0.972, 1.638, 14.638], [-0.955, 1.659, 16.176], [1.917, 0.0, 16.178], [0.972, 1.638, 17.717], [-1.9, 3.338, 17.717], [3.808, 0.0, 17.718], [3.808, 0.0, 14.637], [-1.9, 3.338, 14.638]], "layer": [0, 0, 0, 0, 0, 0, 0, 0, 0, 1, 1, 1, 1, 1, 1, 1, 1, 1]}, "structure": {"lattice_angstrom": [[5.6843, 0.0, 0.0], [-2.8421, 4.9227, 0.0], [0.0, 0.0, 25.92]], "symbols": ["Ta", "S", "Ta", "Mo", "S", "S", "S", "S", "S", "Ta", "S", "Ta", "Mo", "S", "S", "S", "S", "S"], "positions_angstrom": [[0.002, 3.281, 9.907], [-0.931, 1.616, 8.358], [2.845, 1.641, 9.907], [0.002, 0.0, 9.913], [-0.933, 1.62, 11.452], [1.909, 3.303, 11.452], [1.872, 0.0, 11.452], [1.869, 0.0, 8.359], [1.911, 3.306, 8.358], [1.896, 3.282, 16.014], [0.961, 1.62, 14.467], [-0.946, 1.641, 16.014], [1.895, 0.0, 16.007], [0.962, 1.617, 17.561], [-1.88, 3.306, 17.561], [3.762, 0.0, 17.561], [3.764, 0.0, 14.467], [-1.881, 3.303, 14.467]], "layer": [0, 0, 0, 0, 0, 0, 0, 0, 0, 1, 1, 1, 1, 1, 1, 1, 1, 1]}, "run_times": ["r²SCAN+rVV10 relaxation of the lattice in the DFT code, 2 runs (18 atoms): 283 to 1,054 s each on 16 vCPUs (AMD EPYC, Intel Xeon).", "r²SCAN+rVV10 relaxation, 3 runs (9 to 18 atoms): 23 to 37 s each on 16 vCPUs (AMD EPYC).", "r²SCAN+rVV10 single points, 7 runs (18 atoms): 125 to 1,102 s each on 16 vCPUs (AMD EPYC, Intel Xeon).", "r²SCAN+rVV10 band edges, 2 runs (9 to 18 atoms): 10 to 21 s each on 16 vCPUs (AMD EPYC)."]}